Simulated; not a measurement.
{"formula": "LiGaTeS", "space_group": "Cc", "property": "spin–orbit splittings at the band edges", "method": {"name": "r²SCAN with spin–orbit coupling", "program": "dft", "known_error": "In our tests on 11 semiconductors with no atom heavier than tellurium, r²SCAN's split-off energies were typically 5% under the measured ones (in Carrier and Wei, arXiv:cond-mat/0403409), while its gaps are usually too narrow, and its spin splittings have had only one test against measurement (Sakano et al., arXiv:1205.3005)."}, "notes": ["The bands, and so the gap, were made self-consistent with spin–orbit coupling, with no atom moved.", "Coordinates of k are in the reciprocal axes of the conventional cell.", "The remaining notes are on the crystal's structure and ground state.", "The gap in r²SCAN is typically 20 to 30% too narrow, by our tests."], "values": {"r²SCAN_gap_without_the_coupling_eV": 2.59, "r²SCAN_gap_with_the_coupling_eV": 2.48, "valence_top_at": "near k = (0.04, 0, 0)", "conduction_bottom_at": "near k = (0, 0.96, 0)", "valence_spin_splitting_meV": 13, "valence_spin_splitting_coefficient_α_eV_Å": 0.26, "conduction_spin_splitting_meV": 35, "conduction_spin_splitting_coefficient_α_eV_Å": 0.58}, "structure": {"cell": {"a": 8.449, "b": 8.488, "c": 6.778, "beta": 125.78}, "sites": [["Li", "4a", 0, 0.1543, 0], ["Ga", "4a", 0.0455, 0.3896, 0.4993], ["Te", "4a", 0.166, 0.1296, 0.7499], ["S", "4a", 0.1469, 0.3914, 0.2484]], "relaxed_in": "r²SCAN", "starting_structure": "a calculated one from the Open Quantum Materials Database"}, "ground_state": {"method": "r²SCAN", "program": "dft", "energy_above_hull_meV_per_atom": 28, "magnetic_order": "none"}, "notes_on_the_results": {"notes": ["Without the coupling, neither edge is a threefold level that lies clear of the other bands, so no split-off energy is given.", "Spins at the valence edge: the band's two branches lie 13 meV apart. The edge lies 0.038 Å⁻¹ from Γ, where time reversal makes them meet, and 2.8 meV higher than the band there. Near Γ they part by 2αk, with a linear coefficient α of 0.26 eV Å roughly along [1 0 2], 0.14 along [0 1 0], and next to nothing at right angles to both. The edge's offset is partly in a direction with less splitting, and parts the levels only as 0.026 Å⁻¹ would at the largest α. The spins circle round the point at right angles to k, in Rashba's pattern. Their component along any one axis makes up at most 80% of their squared length, with each direction of k weighted by its splitting squared. But the spin–orbit field that splits the branches keeps less to one axis than the spins do, since they follow it more fully along some axes than along others. The field's share, which is the largest α² over the sum of α² along α's three principal axes, is 77%, and counts as the overall share. Rashba's pattern makes up 90% of the spins' squared length, with the same weights.", "Spins at the conduction edge: the band's two branches lie 35 meV apart. The edge lies 0.031 Å⁻¹ from the zone-boundary point k = (0, 1, 0), where time reversal makes them meet, and 10 meV lower than the band there. Near that point they part by 2αk, with a linear coefficient α of 0.58 eV Å along [0 1 0], 0.37 along [1 0 2], and next to nothing at right angles to both. The spins mix Rashba's pattern with Dresselhaus's. Their component along any one axis makes up at most 74% of their squared length, with each direction of k weighted by its splitting squared. But the spin–orbit field that splits the branches keeps less to one axis than the spins do, since they follow it more fully along some axes than along others. The field's share, which is the largest α² over the sum of α² along α's three principal axes, is 71%, and counts as the overall share. Rashba's pattern makes up 70% of the spins' squared length, with the same weights."]}, "run_times": {"this_property": ["r²SCAN+SOC single point with band energies (8 atoms, 48 k-points, with a search for the band edges over many further k-points): 33 s on 16 vCPUs (Intel Xeon)."]}}